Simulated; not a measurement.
{"formula": "In4BrCl3", "space_group": "Pmn2_1", "property": "one free layer's structure and bands, and the energy to peel it off the crystal", "method": {"name": "r²SCAN+rVV10, with HSE06 for the gap that is marked so", "program": "dft", "known_error": "In our tests its exfoliation energies lay within the wide scatter of measurements for three crystals and 35% under the one measurement for a fourth, the gaps of 11 monolayers were on average a fifth narrower than tunnelling spectra give on a substrate (which itself narrows them), and the ionisation energies of three dichalcogenides were within 0.15 eV of the usual values on a substrate, so that with the narrow gaps their affinities came out 0.4 to 0.6 eV too large, while wide-gap BN's ionisation energy was 1.5 eV too small. Those tests were all without HSE06."}, "notes": ["Energies are for each Å² that the layer has in the crystal.", "Here k is in the reciprocal vectors of the layer's cell.", "The layer's values leave out spin–orbit coupling.", "The layer was relaxed with about 14 Å of vacuum between its images, keeping its symmetry, and wasn't tested for distortions or unstable vibrations. Its cell is converged to about 0.3% by its stress, with any steps made between relaxations in fixed cells.", "The space group and the ground state are the bulk crystal's, as are the sizes of the errors in the later notes, though their warnings about the method hold for the layer too.", "The remaining notes are on the crystal's structure and ground state.", "The gap of a halide in r²SCAN+rVV10 is typically 25 to 35% too narrow, by our tests."], "caution": "Some of these results are doubtful; see the notes after them.", "structure": {"free_layer": {"layer_group_in_its_standard_setting": "pm2_1n", "cell": {"a": 6.262, "b": 12.013, "gamma": 90.0}, "columns": ["element", "x", "y", "height_Å"], "atoms": [["In", 0.5152, 0.5, -1.871], ["In", 0.5287, 0.0, -1.748], ["In", 0.061, 0.2401, -1.727], ["In", 0.061, 0.7599, -1.727], ["In", 0.561, 0.2599, 1.727], ["In", 0.561, 0.7401, 1.727], ["In", 0.0287, 0.5, 1.748], ["In", 0.0152, 0.0, 1.871], ["Br", 0.9853, 0.5, -1.159], ["Br", 0.4853, 0.0, 1.159], ["Cl", 0.6051, 0.2504, -1.052], ["Cl", 0.6051, 0.7496, -1.052], ["Cl", 0.9736, 0.0, -0.931], ["Cl", 0.4736, 0.5, 0.931], ["Cl", 0.1051, 0.2496, 1.052], ["Cl", 0.1051, 0.7504, 1.052]], "relaxed_in": "r²SCAN+rVV10"}, "bulk_crystal": {"cell": {"a": 11.804, "b": 6.642, "c": 6.179}, "sites": [["In", "2a", 0, 0.2004, 0.0048], ["In", "2a", 0, 0.7619, 0.5], ["In", "4b", 0.2358, 0.7695, 0.9615], ["Br", "2a", 0, 0.3208, 0.5403], ["Cl", "2a", 0, 0.6232, 0.0543], ["Cl", "4b", 0.2502, 0.6521, 0.4114]], "relaxed_in": "r²SCAN+rVV10", "starting_structure": "a calculated one from the Alexandria database"}}, "values": {"exfoliation_energy_meV_per_Å2": 16.8, "exfoliation_energy_meV_per_atom": 77, "exfoliation_energy_from_a_better_stacking_meV_per_Å2": 18.6, "layer_band_gap_eV": 3.15, "layer_gap_is_direct": true, "layer_valence_top_at": "a point near k = (0.46, 0.22)", "layer_conduction_bottom_at": "a point near k = (0.46, 0.22)", "layer_band_gap_hse06_eV": 3.53, "layer_ionisation_energy_eV": 5.56, "layer_electron_affinity_eV": 2.41, "layer_magnetic_order": "none", "layer_thickness_between_outermost_nuclei_Å": 3.74, "layer_strain_when_freed_percent": {"least": 1.3, "greatest": 1.8}, "layer_spacing_in_the_crystal_Å": 6.64, "shortest_contact_between_layers_Å": 3.72}, "ground_state": {"method": "r²SCAN+rVV10", "program": "dft", "energy_above_hull_meV_per_atom": 31, "magnetic_order": "none"}, "notes_on_the_results": {"notes": ["By an estimate from runs of rigid layers, the crystal would gain 1.8 meV/Å² by sliding its layers to another stacking.", "Where the edges lie is less sure than the gap, since other valleys may come close.", "In HSE06, by the DFT code, at the same positions and without spin–orbit coupling, the layer's gap is 3.53 eV, direct or nearly so. The crystal's gap in HSE06 is 2.62 eV.", "The shortest contact between the crystal's layers is In–Br, which may be partly a chemical bond, unlike those in the van der Waals crystals of our tests."]}, "run_times": {"this_property": ["r²SCAN+rVV10 single point, 20 runs (16 atoms): from 16 s (32 k-points) to 29 s (8 k-points, cell with vacuum) on 4 vCPUs (Intel Xeon), summing to 7.9 min.", "r²SCAN+rVV10 single point, 27 runs (16 atoms, 32 k-points): 7 to 17 s each on 16 vCPUs (Intel Xeon), summing to 5.5 min.", "r²SCAN+rVV10 relaxation in a fixed cell, 4 runs (16 atoms, 8 k-points, cell with vacuum): from 9 s to 28 s (both of those: 5 steps) on 16 vCPUs, summing to 71 s.", "r²SCAN+rVV10 single point with band energies, 3 runs (16 atoms, 8 k-points, cell with vacuum): from 31 s (bands at 26 k-points) to 86 s (bands at 60 k-points) on 16 vCPUs (Intel Xeon), summing to 2.7 min.", "HSE06 single point with band energies (16 atoms, 4 k-points, bands at 1 k-point, cell with vacuum): 22 s on 32 vCPUs (Intel Xeon).", "HSE06 single point with band energies (16 atoms, 24 k-points, bands at 4 k-points): 53 s on 16 vCPUs (Intel Xeon).", "Together these used 3.5 vCPU-hours."]}}